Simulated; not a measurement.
{"material": "amorphous Hf₅₃Zr₄₇ oxide", "nominal_atomic_percent": {"Hf": 17.67, "O": 66.67, "Zr": 15.67}, "how_its_cells_were_made": "The learned potential PET-MAD-S 1.6 cooled 6 melts of about 102 atoms (starting temperature 4100 to 4500 K) at 91 to 280 K/ps, with its pressure corrected to DFT's, to 45% of their starting temperature, and then to 300 K in a few ps. VASP, in r²SCAN+rVV10 without spin, then relaxed each glass's atoms and volume at 0 K. Springs kept the hot anions from pairing. So fast a quench leaves more disorder than a real glass has, and the composition may really crystallise or unmix.", "cell": "Number 5 of 6. One cell's values scatter about the glass's.", "atoms_in_the_cell": {"Hf": 18, "O": 68, "Zr": 16}, "structure": {"method": "A learned potential's quench, last relaxed in r²SCAN+rVV10 by our DFT code.", "cubic_cell_side_angstrom": 10.877, "positions_angstrom": {"Hf": [[1.35, 6.12, 7.64], [5.19, 7.18, 4.5], [3.14, 8.61, 10.29], [0.58, 1.55, 5.47], [10.59, 9.96, 2.73], [8.93, 7.25, 2.77], [0.37, 6.8, 0.37], [10.8, 9.72, 7.5], [3.0, 10.71, 7.26], [9.14, 3.49, 6.79], [9.03, 3.63, 1.24], [3.36, 5.24, 9.93], [5.87, 1.7, 1.82], [9.59, 6.45, 5.69], [7.97, 0.08, 0.06], [6.49, 3.02, 9.48], [5.35, 7.86, 8.24], [8.77, 9.52, 5.13]], "O": [[7.28, 6.97, 1.71], [0.98, 5.52, 9.61], [7.19, 6.78, 8.85], [2.74, 4.34, 3.37], [10.15, 5.35, 7.52], [2.76, 10.64, 10.83], [9.47, 5.64, 0.87], [5.22, 2.1, 10.77], [6.7, 9.37, 8.03], [0.97, 6.13, 5.61], [3.42, 1.49, 8.62], [4.94, 6.85, 2.28], [3.22, 6.83, 8.62], [5.31, 7.1, 6.45], [2.61, 1.82, 6.2], [4.95, 0.35, 6.67], [7.17, 4.54, 0.05], [5.61, 8.93, 3.57], [10.63, 3.24, 2.18], [5.29, 3.46, 2.76], [9.71, 10.03, 9.33], [7.02, 10.35, 5.46], [4.84, 4.22, 8.96], [9.8, 3.65, 10.15], [10.44, 8.1, 1.74], [3.93, 9.37, 8.55], [10.45, 3.35, 5.16], [3.51, 9.25, 5.72], [9.22, 10.8, 6.77], [7.75, 2.27, 5.97], [9.29, 8.21, 7.01], [1.39, 10.51, 8.6], [1.05, 0.21, 1.68], [2.36, 4.3, 7.83], [1.2, 10.48, 6.08], [7.96, 3.97, 8.4], [7.75, 3.96, 2.79], [3.19, 6.99, 4.15], [10.81, 2.4, 7.5], [8.18, 4.86, 5.66], [7.5, 9.01, 10.74], [7.52, 1.08, 9.21], [6.09, 5.5, 4.04], [5.89, 2.33, 7.73], [9.9, 5.78, 3.79], [3.4, 0.39, 4.0], [4.32, 4.94, 0.84], [10.2, 0.25, 4.32], [1.04, 5.82, 2.11], [2.58, 6.77, 0.36], [4.76, 3.4, 5.42], [10.56, 8.36, 4.73], [9.74, 7.17, 9.71], [5.08, 7.75, 10.36], [2.38, 3.58, 10.47], [1.64, 9.23, 3.31], [3.71, 1.54, 1.83], [6.28, 10.65, 1.32], [9.69, 10.79, 0.96], [7.72, 1.99, 0.91], [8.63, 9.33, 3.06], [5.79, 1.36, 3.84], [1.19, 8.1, 7.21], [1.52, 2.29, 3.91], [1.09, 8.6, 10.49], [8.09, 7.52, 4.73], [3.89, 8.99, 1.34], [0.96, 1.66, 10.21]], "Zr": [[0.6, 4.28, 3.58], [0.51, 10.62, 10.54], [1.76, 8.22, 5.09], [3.98, 2.99, 7.3], [5.93, 8.53, 1.28], [6.1, 5.18, 1.85], [3.05, 5.99, 2.26], [5.1, 10.47, 4.79], [2.84, 10.48, 2.22], [3.6, 2.51, 3.9], [0.66, 3.34, 9.21], [6.99, 0.62, 7.21], [6.74, 3.64, 4.6], [3.18, 1.74, 10.61], [8.64, 5.46, 9.66], [8.34, 8.46, 8.91]]}}, "density": {"method": "The volume that VASP's r²SCAN+rVV10 gave after the learned potential's quench.", "known_error": "It was 4% from the measured density (root mean square) in 45 oxide glasses and dense films.", "g_per_cm3": 7.43}, "thermal_conductivity": {"method": "Calculated by the harmonic theory of Allen and Feldman, in r²SCAN+rVV10 without spin, by our plane-wave PAW DFT code. That relaxed the cell's atoms again at its volume, to 0.003 eV/Å, and found its force constants by perturbation theory, at 500 eV and Γ. They were interpolated to 4×4×4 wavevectors, with the long-ranged forces of the Born charges. A mode's diffusivity sums its couplings to the others by the heat flux, and we gave that sum's delta function a Gaussian's standard deviation of 1.1 meV, which is four spacings of the lower half of the modes. The modes have Bose–Einstein statistics, and the structure is frozen at every temperature. Anharmonicity, the long free paths of sound waves, any electrons' heat and a film's interfaces are left out.", "known_error": "It usually reads low, and it failed its check on films. For about 55 bulk oxide glasses at room temperature, it gave a median 0.8 of the measured value, and 0.65 to 1.1 for eight in ten. About a quarter of those were measured as diffusivities, which we multiplied by our own heat capacities. For 19 oxide and nitride films the median was 0.8 too, but that range was 0.5 to 1.6, and it predicted the changes between one laboratory's films no better than assuming none. In–Zn and In–Ga–Zn oxides read 0.45 to 0.75, and no oxide of Hf or Zr could be checked. Other temperatures are nearly unchecked, and the cold values can be much lower still, as Si₃N₄'s was at 100 K.", "at_300_k_w_per_m_k": 0.892, "along_x_y_and_z_at_300_k_w_per_m_k": [0.889, 0.881, 0.906], "by_temperature_w_per_m_k": {"100 K": 0.432, "150 K": 0.608, "200 K": 0.736, "250 K": 0.828, "300 K": 0.892, "400 K": 0.972, "500 K": 1.02, "600 K": 1.04}}, "dielectric_response": {"method": "Perturbation theory in r²SCAN+rVV10 by our DFT code, on a shifted 2×2×2 mesh, with the ions' part from the harmonic modes at Γ. One soft mode can dominate that part in a cell.", "known_error": "These weren't themselves checked against measurements. In 356 oxide cells both constants were a median 2% above those of a method in VASP, whose static constant erred by about 25% against measured oxides. That one was 1.6 to 1.8 times too high for five of nine films with much La or Zr, and only 0.4 to 0.6 of the four highest measured constants, those of Nb₂O₅, SrTa₂O₆, LaLuO₃ and a bismuth borate.", "electronic_dielectric_constant": 4.49, "static_dielectric_constant": 23.1, "mean_born_charges_e": {"Hf": 5.01, "O": -2.55, "Zr": 5.18}}, "notes_on_the_results": {"remarks": ["1 of the 6 melts showed Bragg peaks at first, and ended amorphous only when cooled again, faster."]}, "run_times": ["r²SCAN+rVV10 relaxation, perturbation theory with a field and Allen–Feldman sums in our DFT code (102 atoms): 783 s on 16 vCPUs (AMD EPYC)."]}